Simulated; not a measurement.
{"formula": "Na3Li3In2F12", "space_group": "Ia-3d", "property": "band gap under pressure", "method": {"name": "r²SCAN, from cells of slightly less and more volume with the shape and atoms relaxed, at 0 K", "program": "dft", "known_error": "In our tests of r²SCAN on nine mostly stiff crystals without moments, the gap's dE/d ln V was on average 1.0 eV from the measured one and its dE/dP 7 meV per GPa, though a soft crystal's error per GPa can be many times that."}, "notes": ["The remaining notes are on the crystal's structure and ground state.", "The gap of a halide in r²SCAN is typically 25 to 35% too narrow, by our tests."], "structure": {"cell": {"a": 12.599}, "sites": [["Na", "24c", 0.125, 0, 0.25], ["Li", "24d", 0.375, 0, 0.25], ["In", "16a", 0, 0, 0], ["F", "96h", 0.0305, 0.055, 0.6524]], "relaxed_in": "r²SCAN", "starting_structure": "a measured one from the Crystallography Open Database"}, "values": {"gap_slope_with_pressure_meV_per_GPa": 35.7, "gap_slope_with_log_volume_eV": -1.57, "least_direct_gap_slope_with_log_volume_eV": -1.57, "hydrostatic_bulk_modulus_GPa": 44.0}, "ground_state": {"method": "r²SCAN", "program": "dft", "energy_above_hull_meV_per_atom": 0, "band_gap_eV": 6.28, "magnetic_order": "none"}, "notes_on_the_results": {"notes": ["With 2% less and more volume (steps of 0.02 in ln V), and the shape and atoms relaxed, the pressure changes by +0.94 and −0.82 GPa, which is a bulk modulus of 44.0 GPa.", "The r²SCAN gap changes by +32 meV when squeezed and by −31 meV when stretched, so dE/d ln V is −1.57 eV and dE/dP is 35.7 meV per GPa.", "The gap stays direct, so the least direct gap has nearly the same slope."]}, "run_times": {"this_property": ["r²SCAN relaxation in a fixed cell, 3 runs (80 atoms, 4×4×4 k-mesh): from 20 s (1 step) to 41 s (4 steps) on 16 vCPUs (AMD EPYC), summing to 99 s.", "r²SCAN single point with band energies, 3 runs (80 atoms, 3×3×3 k-mesh, bands at 16 k-points): 16 to 23 s each on 16 vCPUs (AMD EPYC), summing to 56 s.", "Together these used 41 vCPU-minutes."]}}